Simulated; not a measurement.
{"formula": "Sc4RuIr2", "space_group": "R-3m", "property": "Mössbauer parameters", "of": {"nucleus": "99Ru"}, "method": {"name": "r²SCAN", "program": "dft", "known_error": "In our tests its isomer shifts missed 11 measured ones by 0.06 mm/s on average, of a range of 1.9."}, "notes": ["The parameters are for atoms at rest. Velocities are for the γ ray of 89.4 keV. The coupling is eQVzz, for the excited level's tabulated quadrupole moment Q of +231 mb (Stone, IAEA, INDC(NDS)-0833, 2021).", "The isomer shift is against Ru metal, from the density at the nucleus by a straight line that is fitted to the measured shifts of 11 sites. Four of those are complex ions, which we calculated in salts of our own choice. We haven't compared this nucleus's calculated couplings with measured ones.", "Spin–orbit coupling is left out, which can move the gradients at and beside Ir. In our tests it moved some heavy elements' by next to nothing, and Bi's in Bi₂Se₃ by over half."], "values": {"sites": {"Ru": {"isomer_shift_mm_per_s": -0.2, "quadrupole_coupling_mm_per_s": 0.07, "Vzz_1e21_V_per_m2": 0.96, "asymmetry": 0, "Vzz_axis": "along c (towards a neighbouring Sc)"}}}, "structure": {"cell": {"a": 4.527, "c": 21.929}, "sites": [["Sc", "6c", 0, 0, 0.1259], ["Sc", "6c", 0, 0, 0.3768], ["Ru", "3a", 0, 0, 0], ["Ir", "6c", 0, 0, 0.251]], "relaxed_in": "r²SCAN", "starting_structure": "a calculated one from the Alexandria database"}, "ground_state": {"method": "r²SCAN", "program": "dft", "energy_above_hull_meV_per_atom": 40, "magnetic_order": "none"}, "notes_on_the_results": {"notes": ["By Löwdin's projections, Ru's d orbitals hold 7.69 electrons, and dxy + dx²−y² − (dxz + dyz)/2 − dz² is 0.00, with z along the axis of Vzz. These counts move charge from anions to cations, so they compare only between sites with like neighbours, and to about 0.03 electron. A positive imbalance makes Vzz more positive, but uneven p orbitals, which aren't counted, often outweigh it."]}, "run_times": {"this_property": ["r²SCAN single point with electric field gradients (7 atoms, 2,916 k-points): 15 s on 16 vCPUs (AMD EPYC).", "r²SCAN single point with electric field gradients (7 atoms, 1,372 k-points): 23 s on 4 vCPUs (AMD EPYC).", "r²SCAN single point (7 atoms, 864 k-points): 21 s on 4 vCPUs (AMD EPYC).", "Together these used 6.9 vCPU-minutes."]}}